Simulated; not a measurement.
{"formula": "Sr2YTe3", "space_group": "C2/m", "property": "Bader charges", "method": {"name": "r²SCAN+rVV10, with Bader's analysis of the density", "program": "our DFT code", "known_error": "In our tests on over 100 crystals, our DFT code's and VASP's mean charges of an element differed by 0.01 e in the median, and by about 0.3 e at most, in perchlorates, where our DFT code's match a calculation with all the electrons."}, "notes": ["A Bader charge is not an oxidation state: in a salt it's usually smaller, and in an alloy it also counts how the atoms share the space.", "Our own script averages the atoms' charges, and gives any maximum of the density on a bond between two like atoms of a non-metal or metalloid to those atoms.", "Electrons between the atoms, as in an electride, count as an atom's unless the density has a maximum there.", "The values leave out spin–orbit coupling."], "values": {"mean_charges_e": {"Sr": 1.42, "Y": 1.75, "Te": -1.53}, "mean_basin_volumes_Å3": {"Sr": 20.2, "Y": 17.8, "Te": 47.9}}, "structure": {"cell": {"a": 7.884, "b": 13.645, "c": 7.949, "beta": 109.32}, "sites": [["Sr", "2a", 0, 0, 0], ["Sr", "2d", 0, 0.5, 0.5], ["Sr", "4g", 0, 0.3376, 0], ["Y", "4h", 0, 0.167, 0.5], ["Te", "4i", 0.2337, 0, 0.7343], ["Te", "8j", 0.2483, 0.1723, 0.2625]], "relaxed_in": "r²SCAN+rVV10", "starting_structure": "a calculated one from the Alexandria database"}, "ground_state": {"method": "r²SCAN+rVV10", "program": "our DFT code", "energy_above_hull_meV_per_atom": 42, "magnetic_order": "none"}, "run_times": {"this_property": ["Our DFT code, r²SCAN+rVV10 single point with Bader charges (12 atoms, 240 k-points): 24 s on 16 vCPUs (AMD EPYC)."]}}